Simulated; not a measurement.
{"material": "amorphous La₂O₃ on GaN", "family": "amorphous insulators on GaN and silicon carbide", "design": {"channel": "GaN", "host": "La", "guest": null, "share": 0.3, "nitrogen": 0}, "what": "one cell of amorphous La₂O₃", "formula": "La36O54", "method": "Quenched from the melt with the learned potential PET-MAD, which also gave the vibrations, and relaxed with its cell in r²SCAN (our DFT code). The gap with vibrations is from one snapshot, so its difference from the gap at rest is noisy. A gap is at Γ. It passes over one filled level for every 20 anions, and up to as many empty ones that are spread over fewer than ten atoms. The optical permittivity is from r²SCAN in VASP.", "check_against_measurements": {"summary": "Barriers for holes were compared with 18 photoemission values from three groups, mostly of simple oxides on GaN. A change of insulator within one group's values was 0.63 eV off, against 1.03 eV for predicting no change, but among the metal oxides alone it was hardly better than predicting no change. Barriers for electrons failed the same check (1.6 eV off, no better than no change), and oxynitrides, the interface's own dipole and the other properties are unchecked.", "properties": {"barrier for holes": {"bar": "missed, with an error in a change of 0.63 eV, where 0.5 was allowed and predicting no change gives 1.03", "least_change_taken_as_resolved": "0.65 eV"}}, "failed": {"barrier for electrons": "an error in a change of 1.63 eV, against a bar of 0.50 and 1.60 for predicting no change"}}, "caveats": ["The hybrid's gaps of these glasses can miss those of real films by about 2 eV either way. Silica's is 9.9 eV against a measured 8.9 (Afanas'ev and Stesmans, 2000), and MgO's barriers on GaN are 2.3 eV for holes and 0.1 for electrons, against a measured 1.2 and 2.8 (Supardan and colleagues, 2019)."], "caution": "Some of these results are doubtful; see the notes after them.", "quench_ps": 13.8, "partly_crystallised": true, "density_g_cm3": 6.349, "optical_permittivity_zz": 4.423, "gap_ev": {"r2scan": 3.727, "hse06": 4.716, "dielectric_dependent_pbe0": 5.253, "dielectric_dependent_pbe0_with_vibrations": 4.938}, "cations": {"La": {"anions_around": 6.361, "median_bond_angstrom": 2.459}}, "largest_force_left_ev_angstrom": 0.036, "structure_from_learned_potential": {"lattice_angstrom": [[11.495, 0.0, 0.0], [0.0, 11.495, 0.0], [0.0, 0.0, 11.495]], "sites_fractional": [["La", 0.3495, 0.6416, 0.5029], ["O", 0.9069, 0.6611, 0.6348], ["O", 0.3236, 0.4451, 0.1262], ["La", 0.0799, 0.8026, 0.6075], ["La", 0.4482, 0.8724, 0.7018], ["O", 0.0956, 0.0055, 0.5308], ["La", 0.7714, 0.3318, 0.6515], ["O", 0.0613, 0.6873, 0.872], ["O", 0.152, 0.2304, 0.8425], ["O", 0.4101, 0.654, 0.6904], ["O", 0.6701, 0.6927, 0.7689], ["La", 0.2088, 0.0669, 0.7352], ["O", 0.9722, 0.3777, 0.6035], ["O", 0.4415, 0.6466, 0.3063], ["La", 0.146, 0.4134, 0.7168], ["La", 0.0349, 0.2003, 0.5004], ["O", 0.2453, 0.8528, 0.7133], ["La", 0.4837, 0.1584, 0.2013], ["La", 0.2661, 0.3927, 0.3064], ["O", 0.1237, 0.9436, 0.2743], ["O", 0.539, 0.8348, 0.5092], ["La", 0.9565, 0.3619, 0.2221], ["O", 0.2074, 0.2441, 0.6047], ["O", 0.5135, 0.2806, 0.0108], ["O", 0.9978, 0.7465, 0.4059], ["O", 0.7873, 0.1987, 0.8061], ["O", 0.9176, 0.1278, 0.2973], ["La", 0.9669, 0.2493, 0.9276], ["La", 0.5438, 0.5148, 0.7515], ["La", 0.7863, 0.0505, 0.1051], ["La", 0.387, 0.9295, 0.0405], ["La", 0.2671, 0.6934, 0.8455], ["O", 0.352, 0.1972, 0.3533], ["O", 0.8226, 0.2532, 0.0975], ["La", 0.2892, 0.9914, 0.4154], ["O", 0.648, 0.5084, 0.5814], ["O", 0.0271, 0.9531, 0.7759], ["La", 0.9223, 0.9334, 0.3727], ["La", 0.822, 0.6696, 0.1761], ["La", 0.095, 0.5411, 0.0304], ["O", 0.307, 0.1302, 0.088], ["O", 0.4077, 0.0508, 0.581], ["O", 0.8302, 0.4205, 0.377], ["La", 0.9797, 0.5492, 0.474], ["O", 0.4104, 0.9533, 0.2529], ["O", 0.2682, 0.7325, 0.0652], ["O", 0.1003, 0.3211, 0.0764], ["O", 0.8121, 0.9563, 0.9228], ["La", 0.653, 0.8273, 0.9256], ["La", 0.7467, 0.2266, 0.3631], ["La", 0.439, 0.6175, 0.1119], ["O", 0.8193, 0.7236, 0.9774], ["O", 0.1091, 0.2707, 0.3295], ["O", 0.0027, 0.4387, 0.8598], ["O", 0.2408, 0.7991, 0.4537], ["O", 0.0996, 0.5259, 0.2883], ["La", 0.622, 0.0292, 0.5311], ["La", 0.6043, 0.5, 0.3643], ["La", 0.1241, 0.1191, 0.177], ["La", 0.7181, 0.72, 0.57], ["O", 0.3819, 0.0411, 0.8476], ["O", 0.7154, 0.4444, 0.8421], ["O", 0.1589, 0.5847, 0.5843], ["O", 0.4613, 0.3168, 0.7534], ["O", 0.6065, 0.3207, 0.2529], ["O", 0.6176, 0.2385, 0.5298], ["O", 0.5474, 0.7927, 0.1051], ["O", 0.8386, 0.1572, 0.5551], ["O", 0.6418, 0.0535, 0.3206], ["La", 0.308, 0.3061, 0.9711], ["La", 0.8433, 0.0178, 0.7251], ["La", 0.8639, 0.5931, 0.8291], ["La", 0.6828, 0.3906, 0.0498], ["O", 0.4011, 0.4459, 0.4553], ["O", 0.8011, 0.8779, 0.214], ["O", 0.994, 0.0637, 0.04], ["O", 0.0164, 0.7213, 0.1254], ["O", 0.4431, 0.7937, 0.8918], ["O", 0.7087, 0.6755, 0.367], ["La", 0.9894, 0.8586, 0.9674], ["La", 0.5821, 0.8391, 0.2936], ["O", 0.6361, 0.5521, 0.1535], ["La", 0.5569, 0.1502, 0.8547], ["O", 0.7985, 0.9094, 0.5416], ["La", 0.1574, 0.742, 0.2632], ["La", 0.4123, 0.2652, 0.5562], ["O", 0.8954, 0.4975, 0.0841], ["O", 0.2581, 0.4933, 0.8815], ["O", 0.5804, 0.0341, 0.0315], ["O", 0.6282, 0.9802, 0.7389]]}, "structure_after_r2scan": {"lattice_angstrom": [[11.394, -0.235, 0.101], [-0.235, 11.617, 0.064], [0.101, 0.064, 11.594]], "sites_fractional": [["La", 0.3485, 0.6426, 0.5038], ["O", 0.906, 0.6563, 0.634], ["O", 0.344, 0.4309, 0.1275], ["La", 0.0781, 0.8042, 0.6088], ["La", 0.4478, 0.8768, 0.6981], ["O", 0.0967, 0.0031, 0.5312], ["La", 0.7748, 0.3313, 0.6512], ["O", 0.0598, 0.69, 0.8722], ["O", 0.1476, 0.2294, 0.8427], ["O", 0.4134, 0.6562, 0.6883], ["O", 0.6729, 0.6912, 0.7681], ["La", 0.2101, 0.0681, 0.7373], ["O", 0.9755, 0.3733, 0.5975], ["O", 0.4246, 0.6442, 0.3004], ["La", 0.1465, 0.4096, 0.7165], ["La", 0.0364, 0.1966, 0.4995], ["O", 0.244, 0.8522, 0.714], ["La", 0.4801, 0.1604, 0.1993], ["La", 0.2729, 0.3981, 0.307], ["O", 0.1241, 0.9461, 0.2754], ["O", 0.5434, 0.8375, 0.5084], ["La", 0.9612, 0.3712, 0.2232], ["O", 0.2073, 0.2412, 0.6063], ["O", 0.5169, 0.2754, 0.0094], ["O", 0.9967, 0.7428, 0.4056], ["O", 0.7913, 0.2005, 0.8056], ["O", 0.9213, 0.1228, 0.3057], ["La", 0.9658, 0.25, 0.9334], ["La", 0.5417, 0.5111, 0.7494], ["La", 0.7833, 0.0476, 0.1086], ["La", 0.3879, 0.9296, 0.0391], ["La", 0.2695, 0.6923, 0.8422], ["O", 0.3461, 0.1966, 0.3507], ["O", 0.82, 0.2518, 0.1097], ["La", 0.2883, 0.9921, 0.4159], ["O", 0.649, 0.5069, 0.5818], ["O", 0.0275, 0.9539, 0.7781], ["La", 0.9244, 0.9269, 0.3695], ["La", 0.8163, 0.6714, 0.1755], ["La", 0.0911, 0.5494, 0.0255], ["O", 0.3033, 0.1297, 0.0871], ["O", 0.4109, 0.0519, 0.5788], ["O", 0.8278, 0.4266, 0.3744], ["La", 0.9833, 0.5482, 0.4751], ["O", 0.4064, 0.9497, 0.2492], ["O", 0.2657, 0.7234, 0.0628], ["O", 0.0999, 0.3265, 0.0763], ["O", 0.8116, 0.9586, 0.9235], ["La", 0.6532, 0.8251, 0.9214], ["La", 0.7501, 0.228, 0.3594], ["La", 0.4391, 0.6167, 0.1092], ["O", 0.8176, 0.7241, 0.9762], ["O", 0.1062, 0.2814, 0.3318], ["O", 0.9978, 0.4373, 0.8557], ["O", 0.2425, 0.7991, 0.4551], ["O", 0.1078, 0.5315, 0.2865], ["La", 0.6305, 0.0306, 0.5296], ["La", 0.605, 0.4955, 0.3657], ["La", 0.1217, 0.1244, 0.1831], ["La", 0.7187, 0.7193, 0.5685], ["O", 0.3801, 0.041, 0.8476], ["O", 0.7074, 0.4437, 0.8445], ["O", 0.1603, 0.5809, 0.586], ["O", 0.4557, 0.3126, 0.7528], ["O", 0.6069, 0.3191, 0.2559], ["O", 0.6206, 0.2392, 0.5274], ["O", 0.5527, 0.7908, 0.1037], ["O", 0.836, 0.1582, 0.5571], ["O", 0.6413, 0.0545, 0.3187], ["La", 0.31, 0.306, 0.969], ["La", 0.8458, 0.021, 0.7266], ["La", 0.8609, 0.5933, 0.8287], ["La", 0.6843, 0.3901, 0.0542], ["O", 0.4019, 0.446, 0.4612], ["O", 0.7983, 0.8773, 0.2135], ["O", 0.9923, 0.0634, 0.047], ["O", 0.0153, 0.7254, 0.1263], ["O", 0.4425, 0.7986, 0.8899], ["O", 0.7002, 0.6775, 0.3672], ["La", 0.9861, 0.8611, 0.9676], ["La", 0.5753, 0.8388, 0.2932], ["O", 0.6343, 0.5492, 0.1545], ["La", 0.5588, 0.1514, 0.8551], ["O", 0.8065, 0.9086, 0.547], ["La", 0.1608, 0.7445, 0.2615], ["La", 0.4149, 0.2629, 0.5554], ["O", 0.893, 0.4999, 0.084], ["O", 0.2608, 0.4934, 0.8813], ["O", 0.5756, 0.034, 0.0298], ["O", 0.6299, 0.9831, 0.7382]]}, "notes_on_the_results": {"known_limit": "Against 12 measured cases on GaN and SiC, ten of this method's conduction edges were within about 0.8 eV, as often high as low. MgO's was about 3 eV too low, and that of an oxide of Al and Ti 1.5 eV too high. So a change in the barrier for electrons between insulators was no better than predicting none. "}, "run_times": ["r²SCAN and HSE06 on the channel's crystal in our DFT code (4 atoms): 11 s on 16 vCPUs (Intel Xeon).", "melt, quench and vibrations of the glass with PET-MAD, 6 runs (90 atoms): 837 to 2,904 s each on 4 vCPUs (AMD EPYC, Intel Xeon).", "r²SCAN relaxation of the glass in our DFT code, 6 runs (90 atoms): 275 to 450 s each on 16 vCPUs (AMD EPYC, Intel Xeon).", "levels of the glass in our DFT code, once with HSE06 and twice with dielectric-dependent PBE0, 6 runs (90 atoms): 260 to 976 s each on 16 vCPUs (AMD EPYC, Intel Xeon).", "melt and quench of the insulator on the channel with PET-MAD, 10 runs (272 atoms): 720 to 1,676 s each on 16 vCPUs (AMD EPYC, Intel Xeon).", "r²SCAN relaxation of the stack in our DFT code, 10 runs (362 atoms): 580 to 2,329 s each on 16 vCPUs (AMD EPYC, Intel Xeon)."]}